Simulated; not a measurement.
{"formula": "KMgP3O9", "space_group": "P-6c2", "property": "point defect", "of": {"defect": "interstitial H"}, "method": {"name": "r²SCAN supercell at one k-point, searched from several starting structures in PBEsol, corrected for its size, and set against HSE06's band edges", "program": "VASP 6.6.1, with our DFT code for the band edges and the permittivity, and pydefect 0.10.1 for the correction", "known_error": "Hydrogen's levels were 0.07 eV from measured ones on average in eight semiconductors, though in wide gaps it came out deep where a shallow state is also seen; formation energies were 0.5 eV off for Schottky and Frenkel pairs, nearly all in halides, and a like calculation of neutral oxygen vacancies was 0.8 eV off."}, "notes": ["Charges from +1 to −1 were calculated, in a supercell of 84 atoms whose images lie 9.8 Å apart. There, at one mean-value k-point, away from Γ, VASP relaxed twelve defect structures with PBEsol, and then, with r²SCAN, the best at each charge that the defect held. A relaxation stops, often at its first step in the second functional, once it is predicted to gain under 4 meV more in the first or 8 meV in the second, and that gain is counted. One that runs out of steps may have up to 50 meV left. The size correction (after Kumagai and Oba) uses a static permittivity of 4.9 to 5.3 by axis.", "Only its likeliest places were calculated, so a lower one may have been missed. Only the nearest neighbours are listed, so longer bonds may be left out. HSE06 often makes so wide a gap too narrow, by a few tenths of an eV or, in the widest, by over 2 eV, so levels may lie further from one edge or both than is given, and one just inside the true gap may be missed. The edges' error also passes into the formation energies of charged states, and of those with a shallow or localised carrier.", "The remaining notes are on the crystal's structure and ground state.", "A real form can lie above another if it is made at high pressure or temperature. DFT can also misrank two forms, as r²SCAN puts rutile above anatase, and hcp Co above bcc.", "The gap in r²SCAN is typically 20 to 30% too narrow, by our tests."], "structure": {"cell": {"a": 6.623, "c": 9.822}, "sites": [["K", "2a", 0, 0, 0], ["Mg", "2c", "1/3", "2/3", 0], ["P", "6k", 0.4416, 0.049, 0.25], ["O", "6k", 0.4275, 0.2839, 0.25], ["O", "12l", 0.0741, 0.4115, 0.12]], "relaxed_in": "r²SCAN", "starting_structure": "a measured one from the Crystallography Open Database"}, "values": {"host_band_gap_eV": 7.01, "stable_charges": [1, -1], "transition_levels": [{"charges": "+1/-1", "above_valence_band_eV": 3.87, "below_conduction_band_eV": 3.15}], "formation_energy_with_fermi_level_at_valence_band_top_eV": {"+1": -1.71, "-1": 6.02}, "formation_energy_with_fermi_level_in_mid_gap_eV": 1.8, "growth_for_these_energies": {"favours_the_defect": "most", "chemical_potentials_from_elements_at_0_K_eV": {"H": -0.71}, "in_equilibrium_with": ["H₂ gas at 1000 K and 1 bar"]}}, "ground_state": {"method": "r²SCAN", "program": "our DFT code", "energy_above_hull_meV_per_atom": 6, "magnetic_order": "none"}, "notes_on_the_results": {"notes": ["Aligned by the mean electrostatic potential, HSE06's valence-band top lies 0.86 eV below r²SCAN's, and its conduction-band bottom 0.36 eV above r²SCAN's, whose gap is 5.80 eV with the supercell's settings. Unless it is said below, a deep level stays put while those edges move, so its depth changes by that edge's shift.", "The level (+1/−1) takes more than one electron at once (negative U), and there the charge 0 lies 0.30 eV higher with its electron self-trapped (and its self-interaction taken out).", "At a charge of +1, it has 1 O at 1.07 Å. At a charge of −1, it has 1 P at 1.42 Å, and one P atom has moved 0.9 Å towards it.", "The following capture's numbers are only for information, and aren't settled, since one of its two states is never stable. At a charge of 0 the defect can capture a hole from the valence-band top, which frees 4.16 eV. The atoms then move, by 5.7 amu^½ Å in mass-weighted distance, and give 3.28 eV to phonons, so the emission peaks at 0.88 eV. Of that relaxation, 0.40 eV is the correction for the cell's size, mostly for the ions' polarisation beyond it. The motion and its forces are only those within the cell. By the forces that set off that motion, the phonons' mean energy is 61 meV, and so the Huang–Rhys factor is 54. That makes the band 1.05 eV wide at half its height in the cold, and 1.16 eV at 300 K. The two states' parabolas cross 0.06 eV up, which is the classical barrier to capture without light. Any error in HSE06's gap passes into these energies. This capture is at the level (+1/0), 4.16 eV above the valence-band top and 2.85 eV below the conduction-band bottom. That isn't among the levels above, since the state at a charge of 0 misses being stable by 0.30 eV where it comes nearest. In that state the electron traps itself. 34% of its orbital is on one P, with 46% in all on two O nearby. The P's 4 bonds to O, of 1.47 to 1.57 Å, lengthen by between 0.03 and 0.20 Å. At one O, the angle between its two bonds closes from 135° to 120°.", "With the Fermi level at the valence-band top, the formation energy is 2.45 eV at a charge of 0. By these runs that charge is never stable.", "H₂ is taken as no richer than at 1000 K and 1 bar, and all else is at 0 K. Steam and hydrogen's other gaseous compounds are counted only as solids at 0 K, so in a crystal that hydrogen reduces easily the true formation energy is higher. With the Fermi level less than 1.71 eV above the valence-band top, or less than 0.99 eV below the conduction-band bottom, its energy is below zero, so it would form until it had pushed the Fermi level back.", "The remaining notes are on the crystal's structure and ground state.", "The crystal lies 6 meV per atom above another structure of this formula, one from our own calculations in space group R3."]}, "run_times": {"this_property": ["Our DFT code, r²SCAN single point (28 atoms, 48 k-points): 18 s on 4 vCPUs (AMD EPYC).", "Our DFT code, HSE06 single point with band energies (28 atoms, 18 k-points, bands at 1 k-point): 48 s on 16 vCPUs (AMD EPYC).", "Our DFT code, r²SCAN single point with band energies (28 atoms, 75 k-points, bands at 4 k-points): 18 s on 4 vCPUs (AMD EPYC).", "Our DFT code, r²SCAN DFPT Γ-point phonons, permittivity and Born charges with their ground state (28 atoms, 48 k-points, further k-points of its own for the field's response): 70 s on 16 vCPUs (AMD EPYC).", "pydefect, finite-size charge corrections, 19 runs: 2 to 3 s each on 4 vCPUs, summing to 39 s.", "Its runs, timed or not, include those on the perfect crystal, and any on an element, but not those behind its hull of competing phases."]}}